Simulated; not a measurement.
{"formula": "Cr2GeN", "space_group": "R-3m", "property": "magnetic ground state among collinear orders", "method": {"name": "r²SCAN", "program": "dft", "known_error": "On metals of V to Ni other than oxides and halides in our tests, it told rightly whether a magnet has a net moment or is an antiferromagnet in 82 of 96, made strong magnets' net moments 14% too large on average, and gave moments to 13 of 22 that have no magnetic order. Its competing phases and elements may have used any of our builds. Put on one zero, their energies agreed within 0.13 meV per atom in nine of ten, but about one magnetic run in fifty ended in another state."}, "notes": ["The moments are spins alone, and a site's is that within a sphere whose radius is about 0.4 of its atom's shortest bond.", "Plain r²SCAN's moments in the antiferromagnetic metals that we tested were about right where the measured ones are large, but 1 to 2 μB too high where those are about 2 μB or less. Plain r²SCAN also gives moments, small or large, to many metals that have no magnetic order."], "caution": "Some of these results are doubtful; see the notes after them.", "structure": {"cell": {"a": 2.949, "c": 19.031}, "sites": [["Cr", "6c", 0, 0, 0.2259], ["Ge", "3a", 0, 0, 0], ["N", "3b", 0, 0, 0.5]], "relaxed_in": "r²SCAN", "starting_structure": "a calculated one from the Alexandria database"}, "values": {"magnetic_order": "antiferromagnetic", "kind_of_order_is_decided_in_this_method": true, "net_moment_μB_per_formula_unit": 0.0, "site_moments_μB": {"Cr": [2.32, -2.32]}, "list_of_orders": [{"order": "the ground state's order (spins opposed in 2/3 of the Cr–Cr pairs at 2.81 Å, 1/3 at 4.09 Å and 2/3 at 4.38 Å)", "energy_meV_per_magnetic_atom": -134}, {"order": "spins opposed in 2/3 of the Cr–Cr pairs at 2.81 Å, 1/3 at 4.09 Å and 1/3 at 4.38 Å", "energy_meV_per_magnetic_atom": -112}, {"order": "spins opposed in 2/3 of the Cr–Cr pairs at 2.81 Å, none at 4.09 Å and 2/3 at 4.38 Å", "energy_meV_per_magnetic_atom": -95}, {"order": "spins opposed in 1/3 of the Cr–Cr pairs at 2.81 Å, 2/3 at 4.09 Å and 2/3 at 4.38 Å", "energy_meV_per_magnetic_atom": -86}, {"order": "spins opposed in 1/3 of the Cr–Cr pairs at 2.81 Å, all at 4.09 Å and 2/3 at 4.38 Å", "energy_meV_per_magnetic_atom": -68}, {"order": "parallel spins", "energy_meV_per_magnetic_atom": 0}]}, "ground_state": {"method": "r²SCAN", "program": "dft", "energy_above_hull_meV_per_atom": 89}, "notes_on_the_results": {"notes": ["By their coarse meshes of k-points, the list's energies can be several meV off.", "Spins are opposed in 2/3 of the Cr–Cr pairs at 2.83 Å and in 2/3 at 2.95 Å. The pairs that N bridges at over 140° are Cr–N–Cr at 4.08 Å (180°), 1/3 opposed.", "This is the lowest state found from 12 collinear starts. The list's distances and energies, per Cr, are from rougher runs with fewer k-points, on the structure relaxed from parallel spins. With the two compared states relaxed and with the full k-points, this state lies 149 meV per Cr below parallel spins. The list leaves out further states, from −68 up.", "In its magnetic order, a distortion strains the crystal by up to 2.3% and shifts atoms by up to 0.02 Å, which is averaged out in the structure that is given. Before that averaging, Cr has 3 N (1 at 2.00, 1 at 2.05 and 1 at 2.07 Å)."]}}